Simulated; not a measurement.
{"reaction": "GaCl2(OMe) → GaCl2 + OMe", "what": "Loss of OMe from dichloro(methoxo)gallium as a radical, in the gas", "ligands": {"OMe": "methoxo"}, "about": "Each species is calculated as one uncharged molecule in vacuum, in its lowest form found, whatever its form in a real solid, liquid or vapour. Molecules are chosen to fill series, and some have never been made.", "series": ["Loss of OMe from MCl2(OMe) as a radical, in the gas", "Loss of X from GaCl2X as a radical, in the gas", "Loss of OMe from Ga(OMe)Z2 as a radical, in the gas"], "method": {"program": "The DFT code, in Gaussian basis sets, with all electrons and scalar relativity (X2C).", "structures": "Shapes, conformers and spins were searched with the learned potential OrbMol-v2. The lowest few of each spin were then relaxed in PBE0-D3(BJ), which also gave the harmonic vibrations. That used x2c-TZVPPall on C and H, and the energies' basis on other atoms.", "energies": "Single points on those structures, each with a search for lower electronic states, in x2c-TZVPPall (quadruple zeta from K on) with added diffuse functions, and with no counterpoise correction. Open shells are unrestricted, and so is a singlet where that lowers it. Each species has the spin that is lowest in ωB97M-V, which is the main method. ωB97M(2) is a double hybrid.", "CCSD(T)": "On restricted Hartree–Fock orbitals, in x2c-TZVPPall, plus MP2's change on going to x2c-QZVPPall with added diffuse functions. Hf to Hg instead have cc-pwCVTZ-PP and cc-pwCVQZ-PP, with core potentials. The valence is correlated, with any shells just under it, and the rest is frozen. It isn't extrapolated to a complete basis.", "thermal_terms": "An ideal gas at 1 bar, of rigid rotors with PBE0-D3(BJ)'s unscaled harmonic vibrations. The entropy of modes under about 100 cm⁻¹ is damped by Grimme's formula. Only one conformer counts, so entropies and free energies of floppy molecules are rough. All the methods share these terms, and the spin–orbit shift.", "charges_and_bond_orders": "Intrinsic charges and spin populations come from the DFT code's own form of intrinsic atomic orbitals, and bond orders are Wiberg–Mayer indices in similar orbitals.", "spin_orbit_coupling": "Only degenerate radicals' first-order lowering is counted, from their PBE0 orbitals, or for a free atom from the DFT code's built-in PBE atom."}, "check_against_measurements": "This reaction counts as unchecked, as the check had too few cases like it. On 36 measured main-group bond enthalpies (nearly all to H, halogens or alkyls, and none of them to Ga or In), ωB97M-V is off by a mean of 10 kJ/mol (3.1%), and passes the marks that were set beforehand.", "check_of_the_search": "Of 139 random reactions that were searched again, with 2.5 times the effort and other random starts, 0 of 263 species and 2 of 32 saddles came out over 4 kJ/mol lower. The largest fall in a barrier was 41 kJ/mol (13%). The reaction enthalpies moved by a mean of 0.1 kJ/mol (0.04%). That leaves out 1 whose repeat hadn't ended.", "products_less_reactants": {"enthalpy_at_298_K_kJ_per_mol": {"ωB97M-V": 347.4, "PBE0-D3(BJ)": 332.4, "r²SCAN-D4": 330.3, "ωB97M(2)": 362.3, "CCSD(T)": 368.9}, "agreement": "The 5 values agree on its sign. They span 39 kJ/mol, or 11% of ωB97M-V's.", "its_parts_kJ_per_mol": {"ωB97M-V electronic energy": 362.3, "spin–orbit shift": -0.8, "PBE0-D3(BJ) zero-point energy": -16.0, "heating to 298 K": 1.9}, "PBE0-D3(BJ)_entropy_at_298_K_J_per_mol_K": 163, "ωB97M-V_Gibbs_energy_at_1_bar_kJ_per_mol": {"298 K": 299, "500 K": 264, "700 K": 230}, "D3(BJ)_dispersion's_part_of_PBE0's_value_kJ_per_mol": 6.1}, "the_broken_bond_in_PBE0-D3(BJ)": {"ligand": "OMe", "distances_Å": {"Ga–O": 1.749}, "bond_order": 0.87, "relaxed_force_constant_N_per_m": 413, "ligand's_intrinsic_charge_e": -0.4, "ligand's_Bader_charge_e": -0.59, "electronic_energy_to_part_the_unrelaxed_fragments_kJ_per_mol": 356, "their_relaxation_afterwards_kJ_per_mol": {"the rest": -3, "the ligand": -6}}, "ceilings_on_the_rate": {"method": "A rough ceiling, as no path was searched: the equilibrium constant, times the rate at which the two products would rejoin if every collision of hard spheres 5 Å across did so, and at most kT/h. A barrier to rejoining, a change of spin or the need to line up makes the real rate lower, perhaps by powers of ten. It's the forward rate alone, in the high-pressure limit, so a small molecule at a reactor's pressure can be far slower, and a surface far faster. The rates aren't checked against measurements, and an error of 10 kJ/mol changes one 8-fold at 300 °C. The methods share their entropies, whose error can be tenfold too, and isn't in the spread.", "200 °C": {"log10_of_the_rate_per_s": {"ωB97M-V": -19.8, "PBE0-D3(BJ)": -18.1, "r²SCAN-D4": -17.9, "ωB97M(2)": -21.4, "CCSD(T)": -22.2}, "spread_across_methods_in_powers_of_ten": 4.3, "in_ωB97M-V": {"set_by": "the products' parting", "ΔH_kJ_per_mol": 346, "log10_of_the_prefactor_of_exp(−ΔH/RT)_per_s": 18.4}}, "300 °C": {"log10_of_the_rate_per_s": {"ωB97M-V": -13.1, "PBE0-D3(BJ)": -11.7, "r²SCAN-D4": -11.5, "ωB97M(2)": -14.5, "CCSD(T)": -15.1}, "spread_across_methods_in_powers_of_ten": 3.5, "in_ωB97M-V": {"set_by": "the products' parting", "ΔH_kJ_per_mol": 345, "log10_of_the_prefactor_of_exp(−ΔH/RT)_per_s": 18.4}}, "400 °C": {"log10_of_the_rate_per_s": {"ωB97M-V": -8.4, "PBE0-D3(BJ)": -7.2, "r²SCAN-D4": -7.1, "ωB97M(2)": -9.6, "CCSD(T)": -10.1}, "spread_across_methods_in_powers_of_ten": 3.0, "in_ωB97M-V": {"set_by": "the products' parting", "ΔH_kJ_per_mol": 344, "log10_of_the_prefactor_of_exp(−ΔH/RT)_per_s": 18.3}}}, "species": [{"species": "GaCl2(OMe)", "name": "dichloro(methoxo)gallium", "formula": "CH3Cl2GaO", "spin": "singlet", "starts_relaxed": {"by the learned potential": 24, "by DFT, until clearly higher": 3}, "in_PBE0-D3(BJ)": {"bonds_to_the_centre": [{"ligand": "Cl", "count": 1, "distances_Å": {"Ga–Cl": 2.1}, "bond_order": 1.01, "relaxed_force_constant_N_per_m": 273, "ligand's_intrinsic_charge_e": -0.28}, {"ligand": "Cl", "count": 1, "distances_Å": {"Ga–Cl": 2.115}, "bond_order": 0.97, "relaxed_force_constant_N_per_m": 253, "ligand's_intrinsic_charge_e": -0.31}, {"ligand": "OMe", "count": 1, "distances_Å": {"Ga–O": 1.749}, "bond_order": 0.87, "relaxed_force_constant_N_per_m": 413, "ligand's_intrinsic_charge_e": -0.4}], "angles_degrees": {"Cl–Ga–Cl": [121], "Cl–Ga–O": [119, 120]}, "centre's_charge_e": {"intrinsic": 0.98, "Bader": 1.71}, "dipole_moment_D": 1.56, "highest_filled_level_eV": -8.56, "orbital_gap_eV": 6.88, "zero_point_energy_kJ_per_mol": 116.8, "entropy_at_298_K_J_per_mol_K": 373, "strongest_harmonic_infrared_bands_[cm⁻¹,km/mol]": [[462, 100], [654, 67], [1113, 208], [3022, 64], [3104, 24]], "atoms_Å": "Ga 0.000 0.000 0.000; Cl -1.110 -0.347 -1.749; Cl -0.954 0.148 1.882; C 2.566 0.402 0.996; O 1.737 0.167 -0.125; H 3.107 1.341 0.850; H 2.009 0.467 1.936; H 3.293 -0.409 1.081"}}, {"species": "GaCl2", "name": "gallium dichloride", "formula": "Cl2Ga", "spin": "doublet", "⟨S²⟩_in_ωB97M-V": 0.754, "starts_relaxed": {"by the learned potential": 8, "by DFT, until clearly higher": 3}, "in_PBE0-D3(BJ)": {"bonds_to_the_centre": [{"ligand": "Cl", "count": 2, "distances_Å": {"Ga–Cl": 2.154}, "bond_order": 1.04, "relaxed_force_constant_N_per_m": 208, "ligand's_intrinsic_charge_e": -0.29}], "angles_degrees": {"Cl–Ga–Cl": [119]}, "centre's_charge_e": {"intrinsic": 0.58, "Bader": 1.1}, "centre's_intrinsic_spin_population": 0.69, "dipole_moment_D": 1.74, "highest_filled_level_eV": -7.15, "orbital_gap_eV": 2.98, "zero_point_energy_kJ_per_mol": 5.3, "entropy_at_298_K_J_per_mol_K": 302, "strongest_harmonic_infrared_bands_[cm⁻¹,km/mol]": [[113, 4], [363, 22], [412, 102]], "atoms_Å": "Ga 0.000 0.000 0.000; Cl -2.016 -0.518 0.554; Cl 1.107 -1.304 -1.309"}}, {"species": "OMe", "name": "methoxyl radical", "formula": "CH3O", "smiles": "C[O]", "spin": "doublet", "⟨S²⟩_in_ωB97M-V": 0.754}], "run_times": ["search over shapes, conformers and spins, with the learned potential OrbMol-v2, 3 runs (3 to 8 atoms): 12 to 32 s each on 4 vCPUs (AMD EPYC, Intel Xeon).", "PBE0-D3(BJ) relaxations and vibrations, in the DFT code, 3 runs (3 to 8 atoms): 26 to 200 s each on 4 vCPUs (AMD EPYC).", "single points in four functionals, with PBE0's charges and bond orders, in the DFT code, 3 runs (3 to 8 atoms): 17 to 62 s each on 4 vCPUs (AMD EPYC).", "CCSD(T) in a triple-zeta basis, and MP2 in a quadruple-zeta one, in the DFT code (8 atoms): 46 s on 8 vCPUs (AMD EPYC).", "CCSD(T) in a triple-zeta basis, and MP2 in a quadruple-zeta one, in the DFT code, 2 runs (3 to 5 atoms): 15 to 16 s each on 4 vCPUs (AMD EPYC).", "PBE0-D3(BJ) single points of the two unrelaxed fragments, in the DFT code (3 atoms): 7 s on 4 vCPUs (AMD EPYC)."]}